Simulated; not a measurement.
{"series": "Loss of NEtMe from MCp(NEtMe)3 as a radical, in the gas", "what_changes": "the central atom, M", "about": "These values are gathered from the members' own records, and the series may have further members that aren't given here. A pair of members is compared in the methods that have both. The methods disagree on it if two put it in opposite orders, each by more than any stated margin, and it's otherwise too close to tell if one is within that margin. Signs are counted likewise. A percentage is null where the mean size is within the margin. Agreement between methods doesn't show that they're right.", "quantities": [{"quantity": "the reaction's enthalpy at 298 K, in kJ/mol", "methods_and_checks": ["Single points, in Gaussian bases, on PBE0-D3(BJ) structures, with shared vibrational and spin–orbit terms. CCSD(T) is in a triple-zeta basis, with MP2's correction to quadruple zeta. A member may never have been made. The check that follows covers only the members that are marked as within it. On 30 measured transition metals' bond enthalpies (nearly all to F, Cl or methyl, and none of them to Zr or Hf), ωB97M-V is off by a mean of 18 kJ/mol (4.8%), and passes the marks that were set beforehand."], "members": [{"member": "TiCp(NEtMe)3", "ωB97M-V": 259.5, "PBE0-D3(BJ)": 258.8, "r²SCAN-D4": 273.0, "ωB97M(2)": 296.1}, {"member": "ZrCp(NEtMe)3", "ωB97M-V": 340.6, "PBE0-D3(BJ)": 326.0, "r²SCAN-D4": 317.2, "ωB97M(2)": 348.5}, {"member": "HfCp(NEtMe)3", "ωB97M-V": 376.1, "PBE0-D3(BJ)": 356.4, "r²SCAN-D4": 347.4, "ωB97M(2)": 383.7}], "agreement": {"margin": 4.0, "all methods": {"on_each_member's_sign": {"agree": 3, "disagree": 0}, "on_each_pair's_order": {"agree": 3, "disagree": 0}}, "PBE0-D3(BJ) against ωB97M-V": {"on_each_member's_sign": {"agree": 3, "disagree": 0}, "on_each_pair's_order": {"agree": 3, "disagree": 0}, "mean_difference": -11.7, "mean_absolute_difference_as_percent_of_the_mean_size": 3.6, "mean_absolute_difference_in_changes_between_members_as_percent_of_their_mean_size": 16.3}, "r²SCAN-D4 against ωB97M-V": {"on_each_member's_sign": {"agree": 3, "disagree": 0}, "on_each_pair's_order": {"agree": 3, "disagree": 0}, "mean_difference": -12.9, "mean_absolute_difference_as_percent_of_the_mean_size": 6.7, "mean_absolute_difference_in_changes_between_members_as_percent_of_their_mean_size": 36.2}, "ωB97M(2) against ωB97M-V": {"on_each_member's_sign": {"agree": 3, "disagree": 0}, "on_each_pair's_order": {"agree": 3, "disagree": 0}, "mean_difference": 17.4, "mean_absolute_difference_as_percent_of_the_mean_size": 5.3, "mean_absolute_difference_in_changes_between_members_as_percent_of_their_mean_size": 24.9}}}, {"quantity": "the length of the bond that breaks, in Å", "methods_and_checks": ["Relaxed in PBE0-D3(BJ), in the DFT code. On 33 measured gas-phase bond lengths, PBE0-D3(BJ) is off by a mean of 0.009 Å (0.5%), and passes the marks that were set beforehand."], "members": [{"member": "TiCp(NEtMe)3", "PBE0-D3(BJ)": 1.934}, {"member": "ZrCp(NEtMe)3", "PBE0-D3(BJ)": 2.071}, {"member": "HfCp(NEtMe)3", "PBE0-D3(BJ)": 2.058}]}]}